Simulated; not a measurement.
{"formula": "C18H16CdN14O2", "space_group": "P-1", "property": "effective masses", "method": {"name": "r²SCAN+rVV10 without spin–orbit coupling or phonons, as the bare bands' conductivity masses, averaged over each edge's carriers at 300 K", "program": "The DFT code and BoltzTraP2 26.3.1"}, "notes": ["A carrier's mass is the harmonic mean over directions.", "The distance to the next band is the least at one k-point, among the states within 0.1 eV of the edge.", "Values are capped at 50 mₑ. A heavier mass is only rough, and the interpolation's noise can make it far too light.", "Coordinates of k are in the reciprocal axes of the conventional cell.", "The remaining notes are on the crystal's structure and ground state.", "The gap in r²SCAN+rVV10 is typically 20 to 30% too narrow, by our tests."], "caution": "Some of these results are doubtful; see the notes after them.", "structure": {"cell": {"a": 7.57, "b": 7.835, "c": 8.785, "alpha": 99.75, "beta": 94.99, "gamma": 108.7}, "sites": [["Cd", "1a", 0, 0, 0], ["C", "2i", 0.1252, 0.3573, 0.2963], ["C", "2i", 0.152, 0.2307, 0.4937], ["C", "2i", 0.2632, 0.7318, 0.5141], ["C", "2i", 0.2864, 0.5732, 0.5499], ["C", "2i", 0.3639, 0.901, 0.6111], ["C", "2i", 0.4095, 0.5831, 0.681], ["C", "2i", 0.397, 0.9081, 0.1597], ["C", "2i", 0.4891, 0.9138, 0.7427], ["C", "2i", 0.5089, 0.7527, 0.7767], ["O", "2i", 0.2019, 0.2476, 0.9003], ["N", "2i", 0.0594, 0.1779, 0.2473], ["N", "2i", 0.0759, 0.0969, 0.3718], ["N", "2i", 0.1722, 0.6951, 0.0025], ["N", "2i", 0.1878, 0.398, 0.4522], ["N", "2i", 0.234, 0.8749, 0.0664], ["N", "2i", 0.2927, 0.6227, 0.0533], ["N", "2i", 0.4364, 0.7525, 0.153], ["H", "2i", 0.1329, 0.4565, 0.2235], ["H", "2i", 0.1719, 0.2142, 0.6129], ["H", "2i", 0.1683, 0.7253, 0.4118], ["H", "2i", 0.2277, 0.3755, 0.9556], ["H", "2i", 0.3251, 0.2445, 0.8747], ["H", "2i", 0.3476, 1.0244, 0.5823], ["H", "2i", 0.4304, 0.4602, 0.7077], ["H", "2i", 0.3964, 0.24, 0.1212]], "relaxed_in": "r²SCAN+rVV10", "starting_structure": "a measured one from the Crystallography Open Database"}, "values": {"electron_mass_mₑ": 5.0, "electron_masses_by_direction_mₑ": {"at 9° from [011]": 1.9, "at 12° from a": 18, "at 19° from [01−1]": 36}, "electron_density_of_states_mass_mₑ": 8.5, "effective_density_of_conduction_states_at_300_K_per_cm3": 6.3e+20, "conduction_bottom_at": "zone-boundary point k = (0, 0, 0.5)", "distance_to_the_next_conduction_band_eV": 0.05, "hole_mass_mₑ": 7.8, "hole_masses_by_direction_mₑ": {"at 11° from [110]": 3.4, "at 3° from c": 12, "at 6° from [1−10]": "over 50"}, "hole_density_of_states_mass_mₑ": 7.3, "effective_density_of_valence_states_at_300_K_per_cm3": 5e+20, "valence_top_at": "zone-boundary point k = (0, 0.5, −0.5)", "distance_to_the_next_valence_band_eV": 0.1}, "ground_state": {"method": "r²SCAN+rVV10", "program": "dft", "energy_above_hull_meV_per_atom": 238, "magnetic_order": "none"}, "notes_on_the_results": {"notes": ["Holes, whose edge lies at the zone-boundary point k = (0, 0.5, −0.5): 3.44 mₑ at 11° from [110], 12.2 at 3° from c and 86 at 6° from [1−10], with a harmonic mean of 7.81. Their density-of-states mass, with all bands and valleys, is 7.32 mₑ. At the edge's own wavevector, the next band lies 0.33 eV lower. Among the states within 0.1 eV of the edge, that vertical distance falls to about 0.10 eV."], "on_the_method": {"known_error": "We have no test on bands as narrow as its electrons' and holes', whose masses depend strongly on the functional, and whose real carriers often hop as small polarons."}}, "run_times": {"this_property": ["r²SCAN+rVV10 single point with band energies, 5 runs (51 atoms, 3×3×3 k-mesh): from 15 s (bands at 61 k-points) to 59 s (bands at 320 k-points) on 16 vCPUs, summing to 3.2 min.", "BoltzTraP2, band interpolation and Boltzmann transport (51 atoms, 4 bands, 517 irreducible k-points): 6 s on 4 vCPUs (AMD EPYC).", "Together these used 52 vCPU-minutes."]}}